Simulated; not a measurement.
{"formula": "Mg3HgO4", "space_group": "Cmmm", "property": "point defect", "of": {"defect": "Cl on O's site", "site": ["O", "4i", 0, 0.2371, 0]}, "method": {"name": "HSE06 supercell at one k-point, with the atoms held where r²SCAN left them after a search in PBEsol, and corrected for its size", "program": "VASP 6.6.1, with our DFT code for the band gap and the permittivities, and pydefect 0.10.1 for the correction", "known_error": "Twenty donors' levels were 0.13 eV from measured ones on average, but the eight deeper than 0.1 eV were 0.3 off and the worst 1.2."}, "notes": ["Charges from +1 to −1 were calculated, in a supercell of 96 atoms whose images lie 10.8 Å apart. There, at one mean-value k-point, away from Γ, VASP relaxed eleven defect structures with PBEsol, and then, with r²SCAN, the best at each charge that the defect held. A relaxation stops, often at its first step in the second functional, once it is predicted to gain under 4 meV more in the first or 8 meV in the second, and that gain is counted. One that runs out of steps may have up to 50 meV left. The size correction (after Kumagai and Oba) uses a static permittivity of 18 to 22 by axis. Of two sites it is on the one that is lowest at a charge of +1, by 0.14 eV in PBEsol. Its other charges were started only there, and on another site its levels may differ.", "Only the nearest neighbours are listed, so longer bonds may be left out.", "A shallow level's depth isn't the hybrid's own, since the model takes its mass and permittivity from the study in r²SCAN.", "The remaining notes are on the crystal's structure and ground state.", "The gap in r²SCAN is typically 20 to 30% too narrow, by our tests."], "caution": "Some of these results are doubtful; see the notes after them.", "values": {"host_band_gap_eV": 2.15, "stable_charges": [1, 0], "transition_levels": [{"charges": "+1/0", "above_valence_band_eV": 2.15, "below_conduction_band_eV": 0.0, "kind": "shallow donor"}]}, "structure": {"cell": {"a": 6.297, "b": 8.805, "c": 3.1}, "sites": [["Mg", "2a", 0, 0, 0], ["Mg", "4f", 0.25, 0.25, 0.5], ["Hg", "2b", 0.5, 0, 0], ["O", "4h", 0.2184, 0, 0.5], ["O", "4i", 0, 0.2371, 0]], "relaxed_in": "r²SCAN", "starting_structure": "a guess, made by putting other elements into a known structure and scaling its cell"}, "ground_state": {"method": "r²SCAN", "program": "our DFT code", "energy_above_hull_meV_per_atom": 171, "magnetic_order": "none"}, "notes_on_the_results": {"notes": ["VASP then ran HSE06 on two of the defect's structures and on the perfect cell, with the atoms held. Those are the states that were stable in r²SCAN or might become so, and the hybrid hasn't tested any other charge. The valence-band top is the perfect cell's highest level, moved by r²SCAN's step from its k-point to the true top, and the gap of 2.1 eV is HSE06's by our DFT code. These values leave out spin–orbit coupling, which narrows the ground state's gap by 0.05 eV.", "As the Fermi level rises through the gap, the defect's charge goes from +1 to 0. (+1/0) is shallow: no deeper state of its electron was found, and a hydrogen-like model with a calculated band mass of 0.27 free-electron masses binds it by under 0.01 eV. No negative state was found to be stable in the gap.", "Counting from the valence-band top, the study from r²SCAN's energies, in the same gap, has (+1/0) shallow, under 0.01 eV from the conduction-band bottom by a hydrogen-like model.", "At a charge of +1, it has 5 Mg at 2.35 to 2.45 Å and 1 Hg at 2.53 Å, where O had 5 Mg at 2.09 to 2.21 Å and 1 Hg at 2.31 Å.", "In HSE06 some of the charge is in a band at a charge of 0, so that state is left out.", "At a charge of −1 the extra electrons spread widely from each of the search's usual starting structures that settled in PBEsol, whose conduction band lies too low. So four distorted starting structures were relaxed again at a k-point where that band lies 0.81 eV higher. None gave a settled structure with those electrons localised in the gap. A DX centre isn't ruled out.", "These further numbers aren't settled. A state at a charge of 0 isn't counted, since some of the charge is in a band. If it is counted, then by HSE06's own states, at +1 and 0, (+1/0) lies 0.56 eV inside the conduction band. The energy of so spread an electron depends on the cell. At its one k-point, the perfect crystal's lowest empty level lies 0.74 eV above the conduction-band bottom, and the electron gains up to 0.13 eV by exchange with itself."]}, "run_times": {"this_property": ["Our DFT code, r²SCAN single point (8 atoms, 120 k-points): 4 s on 4 vCPUs (AMD EPYC).", "Our DFT code, HSE06 single point with band energies (8 atoms, 225 k-points, bands at 4 k-points): 50 s on 16 vCPUs (AMD EPYC).", "Our DFT code, r²SCAN single point with band energies (8 atoms, 250 k-points, bands at 4 k-points): 4 s on 4 vCPUs (AMD EPYC).", "Our DFT code, r²SCAN DFPT Γ-point phonons, permittivity and Born charges with their ground state (8 atoms, 180 k-points, further k-points of its own for the field's response): 21 s on 16 vCPUs (AMD EPYC).", "pydefect, finite-size charge corrections, 14 runs: 2 to 3 s each on 4 vCPUs (AMD EPYC), summing to 29 s.", "Its runs, timed or not, include those on the perfect crystal, and the semilocal search for the defect's structures."]}}